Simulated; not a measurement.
{"formula": "LiMg3(PO4)(P2O7)", "space_group": "Pnma", "property": "refractive index and optical absorption", "method": {"name": "r²SCAN by independent particles, moved to HSE06's gap, without excitons, local fields, phonons or spin–orbit coupling", "program": "dft", "known_error": "In our tests on 54 crystals with direct gaps over 1.2 eV, it missed the refractive index measured below the gap by 3% on average, while Abbe numbers were about a quarter too high, and absorption near the edge was often only half the measured."}, "notes": ["The onsets share the error of HSE06's gap. In our tests on 19 crystals other than halides to which it gave over 6 eV, HSE06 missed the measured gap, mostly an edge of absorption, by 0.65 eV on average, and was usually too narrow.", "The remaining notes are on the crystal's structure and ground state.", "The gap in r²SCAN is typically 20 to 30% too narrow, by our tests."], "structure": {"cell": {"a": 9.057, "b": 10.596, "c": 8.279}, "sites": [["Li", "4c", 0.1882, 0.25, 0.0233], ["Mg", "4a", 0, 0, 0], ["Mg", "8d", 0.0445, 0.0904, 0.3591], ["P", "4c", 0.3507, 0.25, 0.289], ["P", "8d", 0.2124, 0.1087, 0.7136], ["O", "4c", 0.1819, 0.25, 0.3083], ["O", "4c", 0.2607, 0.25, 0.6618], ["O", "4c", 0.391, 0.25, 0.1064], ["O", "8d", 0.076, 0.6319, 0.8563], ["O", "8d", 0.0997, 0.063, 0.5889], ["O", "8d", 0.1508, 0.1156, 0.8827], ["O", "8d", 0.1482, 0.5291, 0.2007]], "relaxed_in": "r²SCAN", "starting_structure": "a measured one from the Crystallography Open Database"}, "values": {"refractive_index_at_long_wavelengths": 1.57, "electronic_permittivity": 2.48, "refractive_index_at_589_nm": 1.58, "birefringence_at_long_wavelengths": 0.001, "birefringence_at_589_nm": 0.001, "abbe_number": 89, "onset_of_direct_absorption_at_1_per_μm_eV": 8.3, "onset_above_band_gap_eV": 0.82, "onset_of_direct_absorption_at_10_per_μm_eV": 9.26, "direct_absorption_at_589_nm_per_μm": 0, "efficiency_of_an_ideal_solar_cell_0.5_μm_thick_by_direct_absorption_percent": 0.0}, "ground_state": {"method": "r²SCAN", "program": "dft", "energy_above_hull_meV_per_atom": 0, "magnetic_order": "none"}, "notes_on_the_results": {"notes": ["Every transition is moved up by 1.15 eV, which makes the least direct gap 7.47 eV, as in HSE06. That is also its band gap.", "The transition across r²SCAN's least direct gap, at Γ, is weak: its Kane energy 2|p|²/m is 0.04 eV, as a mean over polarisations (0.00 along a, 0.11 along b and 0.00 along c). The first transition at that point whose mean Kane energy is 1 eV or more lies 1.48 eV higher.", "Direct absorption that is under 1 per μm, but can still matter in a thick piece, begins at the least direct gap of 7.47 eV.", "Some polarisation reaches 1 per μm at 8.10 eV, and at 8.41 eV all of them do, a spread of 0.31 eV. By axis, it is first reached at 8.10 eV along a, 8.31 eV along b and 8.41 eV along c.", "Up to 14 eV, the mean ε₂, smoothed by 0.1 eV, has a peak of 3.4 at 11.9 eV."]}, "run_times": {"this_property": ["HSE06 single point with band energies (72 atoms, 8 k-points, bands at 4 k-points): 40 s on 32 vCPUs (AMD EPYC).", "r²SCAN single point with independent-particle optics (72 atoms, 24 k-points, 12-point k-mesh for the optics, 424 bands, k·p interpolation between the k-points): 84 s on 16 vCPUs (AMD EPYC).", "r²SCAN single point with independent-particle optics (72 atoms, 24 k-points, 1 k-point for the optics, 131 empty bands): 43 s on 16 vCPUs (AMD EPYC).", "Together these used 55 vCPU-minutes."]}}